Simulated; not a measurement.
{"step": "HCOOH* → CHOH* + O*", "covered_by": "Me-amd*, 4 in the cell, or 2.5 a nm²", "abbreviations": {"Me-amd": "N,N'-dimethylacetamidinate, C4H9N2"}, "face": "Ir(111)", "about": "Part of a network of reactions for the thermal atomic layer deposition of Ir on itself. The slab was cut from the crystal at rev-vdW-DF2's lattice (a = 3.859 Å), and is 11.1 Å thick, with its lowest 67% of atoms held. In rev-vdW-DF2's tests of this slab with Cl, CO and an adatom, a finer k-mesh than the energies' moved an energy of adsorption by up to 0.02 eV (1.0%), a wider cell (where the site was the same) by 0.05 eV (2.3%), and more held layers by 0.06 eV (2.9%), where the percentages are of those energies' mean size.", "method": "Plane-wave PAW DFT in our DFT code. rev-vdW-DF2 made the structures and vibrations, from starts that learned potentials proposed, and r²SCAN+rVV10, optB88-vdW and RPBE are single points on those structures. optB88-vdW is close kin to rev-vdW-DF2, so their agreement shows little. RPBE has no dispersion, so it binds large fragments too weakly, to the slab and to each other. A star marks what is adsorbed. Energies are electronic, with no zero-point energy unless they say so. PET-MAD ran with D3 dispersion. The slab is Ir150, with its lowest 100 atoms held, in a cell of 1.61 nm² by 30 Å, with a dipole correction. Its k-mesh is 2×2 shifted for structures and 3×3 shifted for energies, which are extrapolated from a Gaussian smearing of 0.2 eV. Each energy had a search for lower electronic states. rev-vdW-DF2's also tested for a magnet, and the other methods have spin only where it found one. In a bond or a structure the slab's atoms are marked (s) and the layer's (l), and z is from the slab's highest atom under the layer alone. Atoms count as bonded within 1.22 times the sum of their covalent radii plus 0.1 Å, and hollows of different stacking aren't told apart. Wavenumbers are with the slab held still, so by the reduced mass the stretch of a bond to one of its atoms is too low, by up to about half where that atom is much the lighter. The layer is held still too, so the stretch of a heavy atom's bond to one of its light atoms can be several times too low. The layer's copies are spectators, and whatever the equation names is added to them. Every structure has that same count, which stay whole on the slab but are arranged anew, and its energy is taken against the layer alone, as its own search arranged it, which needn't be the lowest way. What is added can squeeze the spectators into the rest of a small cell, which can cost more than on a wide face at this coverage. Only a metal atom that is added, bare or in a complex, may bond to spectators, and not if one of its ligands is their like. Any other bond to one counts as another species, and so as another step. Whether such a layer would form, or last at a process's temperature, isn't tested here. Each reactant and product is at its lowest found, in a cell of its own with the whole layer.", "the_layer_alone_in_rev-vdW-DF2": {"copies_by_their_bonds": {"N to 1 Ir (×2)": 4}}, "search": "The learned potential PET-MAD began 18 scans and 40 guesses with the bonds half made, tried tops in 64 further arrangements of the spectators, and refined the lowest. DFT tried 3 of its lowest paths, and a lower one may exist. Moves between sites, of the spectators too, are taken to be faster than the step.", "known_errors": ["Against 15 barriers of small molecules on Ru, Rh, Ir and NiAl, derived from measurements (three are those of functionals that match molecular beams, one of them RPBE), the mean absolute error was 0.41 eV (46% of the mean size) in rev-vdW-DF2, 0.50 (55%) in r²SCAN+rVV10, 0.35 (39%) in optB88-vdW and 0.16 (18%) in RPBE. On average rev-vdW-DF2 put the 7 from the gas 0.56 eV (77%) too low, the 5 splittings on the surface 0.29 eV (31%) too low and the 3 recombinations 0.28 eV (22%) too high. In rev-vdW-DF2, 29 differences between them of over 0.2 eV (0.87 on average) were 58% off, and 86% had the right sign. So rev-vdW-DF2 missed our pass mark (0.2 eV and 25%, with differences under 50% off and 85% right in sign). RPBE met it. Trends between faces are barely tested. No measured case had a halogen, a precursor or a large ligand, or was on Mo or a silicide.", "That check is of clean faces. Among spectators only two values were checked, water's binding among O on Ru and CO's barrier to burning among O on Rh (with 0.44 of a layer, against the measured 0.5), and the mean absolute error was 0.18 eV (20% of the mean size) in rev-vdW-DF2, 0.33 (37%) in r²SCAN+rVV10, 0.18 (21%) in optB88-vdW and 0.27 (30%) in RPBE. These are too few for a pass.", "A lower arrangement may exist. A fragment that is no step's reactant has seldom had such a start.", "Of 161 random states and tops on covered faces, a search twice as long from another seed found one lower by over 0.1 eV for 29 (18%), by 1.12 eV at most, and only a higher one for 25. It found one for 1 of the 2 that had none.", "In 14 random cases with no spin in the narrower cells, VASP's r²SCAN+rVV10 gave the saddles' heights over their two ends within 0.008 eV of this program's on average (1.0% of their mean size), and 0.04 eV at worst."], "outcome": "The top is a saddle that was converged on DFT's forces, with a negative curvature along its mode. DFT relaxations from its two sides gave the structures before and after it. Those could stop at 0.05 eV/Å, so either may be a shelf and no true minimum.", "top_above_the_reactants_eV": {"covered": {"rev-vdW-DF2": 0.97, "r²SCAN+rVV10": 0.85, "optB88-vdW": 1.04, "RPBE": 1.76, "range": "0.91 eV, 79% of their mean size (0.19 eV without RPBE)"}, "clean": {"rev-vdW-DF2": 0.9, "r²SCAN+rVV10": 0.94, "optB88-vdW": 0.92, "RPBE": 1.16}}, "top_above_the_free_molecule_eV": {"covered": {"rev-vdW-DF2": 0.12, "r²SCAN+rVV10": -0.08, "optB88-vdW": 0.08, "RPBE": 1.42, "range": "1.50 eV, 353% of their mean size (0.20 eV without RPBE)", "signs": "differ"}, "clean": {"rev-vdW-DF2": 0.16, "r²SCAN+rVV10": -0.02, "optB88-vdW": 0.17, "RPBE": 1.1}}, "top_above_the_products_eV": {"covered": {"rev-vdW-DF2": 0.56, "r²SCAN+rVV10": 0.56, "optB88-vdW": 0.53, "RPBE": 0.84, "range": "0.31 eV, 50% of their mean size (0.03 eV without RPBE)"}, "clean": {"rev-vdW-DF2": 0.76, "r²SCAN+rVV10": 0.84, "optB88-vdW": 0.76, "RPBE": 0.84}}, "reaction_energy_eV": {"covered": {"rev-vdW-DF2": 0.41, "r²SCAN+rVV10": 0.29, "optB88-vdW": 0.51, "RPBE": 0.92, "range": "0.63 eV, 118% of their mean size (0.22 eV without RPBE)", "signs": "agree"}, "clean": {"rev-vdW-DF2": 0.15, "r²SCAN+rVV10": 0.1, "optB88-vdW": 0.16, "RPBE": 0.32}}, "rise_of_the_top_from_the_clean_face_eV": {"rev-vdW-DF2": -0.04, "r²SCAN+rVV10": -0.06, "optB88-vdW": -0.09, "RPBE": 0.31, "range": "0.40 eV, 320% of their mean size (0.05 eV without RPBE)", "signs": "differ, but only by RPBE's"}, "rates": {"about": "By transition-state theory, at kT/h over the highest in free energy of the top and the two sides, with no tunnelling, diffusion or count of equivalent paths. Where two fragments meet, a constant is per site, and is to be multiplied by both coverages. The adsorbate's atoms vibrate harmonically on a rigid slab, with imaginary modes and those under 50 cm⁻¹ raised to that, which understates the entropy of what is loosely bound. They leave out the layer's own vibrations and the entropy of its arrangements.", "°C": [200, 300, 400], "forward": {"rev-vdW-DF2_zero_point_change_to_the_top_eV": -0.03, "rev-vdW-DF2_prefactor_over_the_top_at_300_°C_per_s": "4.4e+10", "log10_rate_constant_per_s": {"rev-vdW-DF2": [0.6, 2.4, 3.6], "r²SCAN+rVV10": [2.0, 3.5, 4.5], "optB88-vdW": [-0.1, 1.8, 3.1], "RPBE": [-7.7, -4.5, -2.3], "range": [9.7, 8.0, 6.8], "range_without_RPBE": [2.1, 1.7, 1.4]}}, "backward": {"rev-vdW-DF2_zero_point_change_to_the_top_eV": 0.01, "rev-vdW-DF2_prefactor_over_the_top_at_300_°C_per_s": "5.5e+12", "log10_rate_constant_per_s": {"rev-vdW-DF2": [6.7, 7.7, 8.5], "r²SCAN+rVV10": [6.7, 7.8, 8.5], "optB88-vdW": [7.0, 8.0, 8.7], "RPBE": [3.7, 5.3, 6.4], "range": [3.3, 2.7, 2.3], "range_without_RPBE": [0.3, 0.3, 0.2]}}, "from_the_gas": {"about": "Of an ideal gas that is trapped at every collision, and then either leaves or takes this step, on 15 sites a nm². It assumes a free way to where the path begins, which may be a ready hole in the layer, so the real chance may be orders of magnitude lower.", "collisions_per_site_and_s_at_10_Pa": [12000.0, 11000.0, 10000.0], "log10_chance_per_collision_if_the_way_in_is_free": {"rev-vdW-DF2": [-6.0, -5.8, -5.5], "r²SCAN+rVV10": [-3.9, -4.0, -4.0], "optB88-vdW": [-5.6, -5.4, -5.2], "RPBE": [-19.8, -17.1, -15.2], "range": [15.9, 13.1, 11.2], "range_without_RPBE": [2.1, 1.8, 1.5]}}}, "in_rev-vdW-DF2": {"apart": {"HCOOH*": "no bond to the slab", "CHOH*": "C to 2 Ir", "O*": "O to 3 Ir"}, "along_the_path": {"before": {"eV_against_the_top_on_the_structures_mesh": -0.51, "parting_O1–C2_Å": 1.43, "bonded": "O to 2 Ir; C to 1 Ir"}, "top": {"eV_against_the_top_on_the_structures_mesh": 0.0, "parting_O1–C2_Å": 2.06, "bonded": "O to 2 Ir; C to 1 Ir"}, "after": {"eV_against_the_top_on_the_structures_mesh": -0.69, "parting_O1–C2_Å": 3.26, "bonded": "O to 3 Ir; C to 1 Ir"}}, "at_the_top": {"bonds_to_the_slab_Å": {"O1–Ir(s)": [2.06, 2.08], "C2–Ir(s)": [1.97]}, "own_bonds_Å": {"C2–H3": 1.1, "C2–O4": 1.33, "O4–H5": 1.01}, "bader_charge_e": -0.7, "bader_charges_e": {"O1": -0.79, "C2": 0.6, "H3": 0.06, "O4": -1.1, "H5": 0.53}, "work_function_eV": {"the_layer_alone": 3.1, "with_it": 3.17}, "wavenumbers_cm-1": "344i 112 144 266 320 375 476 592 647 924 1166 1193 1370 2986 3029", "to_the_nearest_spectators_Å": ["O1–H(l) 2.46", "H5–H(l) 2.47", "O1–H(l) 2.71"], "structure_Å": "O1 0.00 0.00 1.48; C2 0.02 2.01 1.93; H3 -0.89 1.85 2.53; O4 1.07 2.17 2.73; H5 1.85 2.38 2.12; Ir(s) -1.37 0.12 -0.08; Ir(s) 1.32 0.12 -0.09; Ir(s) -0.02 2.50 0.03; H(l) -1.39 -1.31 3.02; H(l) 3.95 3.07 3.24; H(l) 2.24 -0.41 2.95"}}, "notes": ["HCOOH* is bound differently on the clean face (O to 1 Ir), so the two faces' values are of unlike states.", "Some of the clean face's values are from a cell of another width."], "doubts": ["The barrier to getting through the layer from the gas has no estimate here, and may be what limits this step."], "run_times": ["a search for a fragment's layers with the learned potential PET-MAD (270 atoms): 10,262 s on 16 vCPUs (AMD EPYC).", "anneals by molecular dynamics, and relaxations with a learned potential, and not DFT (210 atoms): 48 s on one shared H100.", "relaxations with a learned potential, and not DFT (210 atoms): 1 s on one shared H100.", "rev-vdW-DF2 relaxation of a slab in our DFT code, 4 runs (210 atoms): 426 to 557 s each on 16 vCPUs (AMD EPYC).", "rev-vdW-DF2 single point on a slab in our DFT code, with a search for lower electronic states, 2 runs (210 to 215 atoms): 817 to 1,086 s each on 32 vCPUs (AMD EPYC, Intel Xeon).", "a search for a fragment's poses with the learned potential PET-MAD (155 atoms): 1,364 s on 16 vCPUs (AMD EPYC).", "a search for a step's saddles with the learned potential PET-MAD, 2 runs (155 to 215 atoms): 1,878 to 4,893 s each on 16 vCPUs (Intel Xeon).", "a search for a fragment's poses among spectators with the learned potential PET-MAD (215 atoms): 1,795 s on 16 vCPUs (AMD EPYC).", "rev-vdW-DF2 search for a saddle and its ends in our DFT code, with the learned potential PET-MAD choosing the steps (215 atoms): 3,695 s on 16 vCPUs (Intel Xeon).", "r²SCAN+rVV10 single point on a slab in our DFT code, with a search for lower electronic states, 2 runs (210 to 215 atoms): 403 to 612 s each on 32 vCPUs (AMD EPYC, Intel Xeon).", "optB88-vdW single point on a slab in our DFT code, with a search for lower electronic states, 2 runs (210 to 215 atoms): 139 to 194 s each on 32 vCPUs (AMD EPYC, Intel Xeon).", "RPBE single point on a slab in our DFT code, with a search for lower electronic states, 2 runs (210 to 215 atoms): 145 to 217 s each on 32 vCPUs (Intel Xeon).", "rev-vdW-DF2 single point on a slab in our DFT code, with a search for lower electronic states (210 atoms): 254 s on 16 vCPUs (Intel Xeon).", "rev-vdW-DF2 force constants of an adsorbate by finite differences in our DFT code (215 atoms): 2,640 s on 16 vCPUs (Intel Xeon)."]}